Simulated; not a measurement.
{"formula": "Ti3Ni2Pd2Sb4", "space_group": "Pm", "property": "Mössbauer parameters", "of": {"nucleus": "121Sb"}, "method": {"name": "r²SCAN", "program": "dft", "known_error": "In our tests its isomer shifts missed 16 measured ones by 0.5 mm/s on average, and its quadrupole couplings missed 83 measured ones of various elements, three of them Sb's, by 10% in the median."}, "notes": ["The parameters are for atoms at rest. Velocities are for the γ ray of 37.13 keV. The coupling is eQVzz, for the ground level's tabulated quadrupole moment Q of −543 mb (Stone, IAEA, INDC(NDS)-0833, 2021). A site's number counts its element's sites in the structure's order.", "The isomer shift is against InSb, from the density at the nucleus by a straight line that is fitted to the measured shifts of 16 sites. In our tests that line put InSb itself at +0.47 mm/s, and not at zero. How well it ranks similar crystals hasn't been tested.", "Spin–orbit coupling is left out, which can move the gradients at and beside Sb. In our tests it moved some heavy elements' by next to nothing, and Bi's in Bi₂Se₃ by over half.", "Where the asymmetry is near 1, the signs and Vzz's axis say little."], "caution": "Some of these results are doubtful; see the notes after them.", "structure": {"cell": {"a": 6.66, "b": 4.019, "c": 7.555, "beta": 90.54}, "sites": [["Ti", "1a", 0, 0, 0], ["Ti", "1a", 0.4758, 0, 0.9179], ["Ti", "1b", 0.557, 0.5, 0.4929], ["Ni", "1a", 0.4134, 0, 0.2603], ["Ni", "1b", 0.6269, 0.5, 0.1464], ["Pd", "1a", 0.8809, 0, 0.6364], ["Pd", "1b", 0.1716, 0.5, 0.777], ["Sb", "1a", 0.281, 0, 0.5724], ["Sb", "1a", 0.7932, 0, 0.3023], ["Sb", "1b", 0.2472, 0.5, 0.1279], ["Sb", "1b", 0.7536, 0.5, 0.8327]], "relaxed_in": "r²SCAN", "starting_structure": "a calculated one from the Open Quantum Materials Database"}, "values": {"sites": {"Sb1": {"isomer_shift_mm_per_s": 1.75, "quadrupole_coupling_mm_per_s": 2.3, "Vzz_1e21_V_per_m2": 5.24, "asymmetry": 0.99}, "Sb2": {"isomer_shift_mm_per_s": 1.38, "quadrupole_coupling_mm_per_s": 7.87, "Vzz_1e21_V_per_m2": -17.9, "asymmetry": 0.49, "Vzz_axis": "towards a neighbouring Ti"}, "Sb3": {"isomer_shift_mm_per_s": 1.66, "quadrupole_coupling_mm_per_s": -6.91, "Vzz_1e21_V_per_m2": 15.8, "asymmetry": 0.28, "Vzz_axis": "along c (towards a neighbouring Pd)"}, "Sb4": {"isomer_shift_mm_per_s": 2.38, "quadrupole_coupling_mm_per_s": -3.26, "Vzz_1e21_V_per_m2": 7.42, "asymmetry": 0.44, "Vzz_axis": "at 41° to its shortest bond (to Ni)"}}, "mean_isomer_shift_mm_per_s": 1.79}, "ground_state": {"method": "r²SCAN", "program": "dft", "energy_above_hull_meV_per_atom": 134, "magnetic_order": "none"}, "notes_on_the_results": {"notes": ["At Sb1 the asymmetry is so near 1 that the quadrupole coupling and Vzz have no sign.", "By Löwdin's projections, Sb2's valence shell holds 1.61 s and 3.73 p electrons, of which the p orbital along the axis of Vzz holds 1.33 electrons, and the two across it 1.20 each on average; Sb3's valence shell holds 1.59 s and 3.73 p electrons, of which the p orbital along the axis of Vzz holds 1.18 electrons, and the two across it 1.28 each on average; Sb4's valence shell holds 1.54 s and 3.86 p electrons, of which the p orbital along the axis of Vzz holds 1.25 electrons, and the two across it 1.30 each on average. These counts move charge from anions to cations, so they compare only between sites with like neighbours, and to about 0.03 electron. In our tests an imbalance of under 0.2 electron followed the gradient poorly. In a few test crystals an s electron was worth about −19 mm/s of shift, and a p electron +1."]}, "run_times": {"this_property": ["r²SCAN single point with electric field gradients, 2 runs (11 atoms): 25 s (450 k-points) and 48 s (924 k-points) on 16 vCPUs (AMD EPYC).", "r²SCAN single point (11 atoms, 450 k-points): 39 s on 16 vCPUs (AMD EPYC).", "Together these used 30 vCPU-minutes."]}}